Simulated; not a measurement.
{"formula": "Zr6Ir5Pd", "space_group": "P2/m", "property": "plasma frequency and Fermi velocity", "method": {"name": "r²SCAN", "program": "The DFT code and BoltzTraP2 26.3.1", "known_error": "In our tests on 28 metals, its plasma frequencies missed the measured ones by 13% in the median and were mostly too high, most of all in the magnets Fe and FeSn, at 1.7 and 2.6 times the measured."}, "notes": ["BoltzTraP2 interpolated the bands from 15708 irreducible k-points. The sums over the Fermi surface are at 300 K, without spin–orbit coupling. The plasma frequency is Drude's, unscreened. All electrons are taken to have one mean free path λ, which isn't calculated. Correlations that make electrons heavier are left out."], "values": {"plasma_frequency_eV": 4.84, "rms_fermi_velocity_1e5_m_per_s": 4.98, "resistivity_times_mean_free_path_1e-16_ohm_m2": 11.3, "lowest_plasma_frequency_eV": 4.38, "highest_plasma_frequency_eV": 5.41, "resistivity_times_mean_free_path_along_best_axis_1e-16_ohm_m2": 8.79, "resistivity_times_mean_free_path_along_worst_axis_1e-16_ohm_m2": 15.0}, "structure": {"cell": {"a": 4.591, "b": 6.817, "c": 7.066, "beta": 103.61}, "sites": [["Zr", "2i", 0, 0.2471, 0], ["Zr", "4o", 0.328, 0.2492, 0.6654], ["Ir", "1d", 0.5, 0, 0], ["Ir", "2m", 0.1756, 0, 0.3398], ["Ir", "2n", 0.1701, 0.5, 0.3288], ["Pd", "1e", 0.5, 0.5, 0]], "relaxed_in": "r²SCAN", "starting_structure": "a calculated one from the Alexandria database"}, "ground_state": {"method": "r²SCAN", "program": "dft", "energy_above_hull_meV_per_atom": 99, "magnetic_order": "none"}, "notes_on_the_results": {"notes": ["The plasma frequency is 5.41 eV along b, 4.66 at 16° from the normal to the bc plane and 4.38 at 16° from c, with a root mean square of 4.84. On their own k-mesh, these sums have 0.65 states per eV and atom at the Fermi level.", "The resistivity times λ is 8.79 × 10⁻¹⁶ Ω m² along b, 11.7 at 17° from the normal to the bc plane and 15.0 at 17° from c, with a harmonic mean of 11.3."]}, "run_times": {"this_property": ["r²SCAN single point with band energies, 36 runs (12 atoms, 216 k-points): from 21 s (bands at 108 k-points) to 69 s (bands at 872 k-points) on 16 vCPUs (Intel Xeon), summing to 30 min.", "BoltzTraP2, band interpolation and Boltzmann transport, 4 runs (12 atoms, 11 bands): from 4 s (108 irreducible k-points) to 25 s (1,974 irreducible k-points) on 4 vCPUs (AMD EPYC), summing to 43 s.", "BoltzTraP2, band interpolation and Boltzmann transport, 2 runs (12 atoms, 11 bands): 90 s (5,620 irreducible k-points) and 15 min (15,708 irreducible k-points) on 32 vCPUs.", "Together these used 17 vCPU-hours."]}}